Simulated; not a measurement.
{"material": "amorphous Si₇₄H₂₀N₆ at 2.265 g/cm³", "family": "covalent amorphous films", "design": {"base": "Si", "second": "H", "second_percent": 20, "third": "N", "third_percent": 6, "fourth": null, "fourth_percent": 0, "packing": 99}, "nominal_atomic_percent": {"H": 20.0, "N": 6.0, "Si": 74.0}, "method": "One cell of this glass, which learned potentials quenched from the melt and DFT then relaxed. One cell's values scatter about the glass's. Springs hindered gas molecules from forming while it was hot, and where there is Si they also hinder any O from bonding to C or H. The density is an input. So fast a quench leaves far more dangling bonds than a real film has, and the composition may really crystallise or unmix. VASP then calculated the cells in r²SCAN+rVV10 at one k-point, without spin. A cell counts as relaxed if no force is over 0.15 eV/Å. A learned potential proposes how the ions follow a strain or a field, and directions in which it slides are pinned. That can leave one cell's modulus a fifth too high. The moduli are Voigt's averages, an upper bound. Neighbours are counted within 0.4 Å of the sum of their covalent radii but not across four-membered rings, and their means are over the atoms other than hydrogen. The mean bond length averages each kind of bond's median, and leaves out bonds to hydrogen. The formation energy is from the elements' crystals and molecules, whose runs had their own cutoff and k-meshes, with no correction. The electrons' responses are plain r²SCAN's. The spectrum is of independent electrons on a finer mesh, with the empty bands raised by HSE06's shift. The index is at 633 nm, from ε∞ in a finite field, with that spectrum's dispersion. A defect's absorption can pull a cell's index below √ε∞.", "check_against_measurements": {"summary": "Against measurements on deposited films, at their measured densities, this method's mean error, and its root-mean-square error in a change, were: Young's modulus 15% high and 31% (9 cases, and 4 with no value); index 31% high and 76% (10 cases, and 7 with no value); dielectric constant κ 4% low and 23% (13 cases, and 1 with no value). Over amorphous materials of all sorts, they were 1% high and 2% for 50 bond lengths, and 1% high and 13% for 53 coordination numbers. The index did no better than predicting no change. No formation energy or thermal conductivity was compared.", "properties": {"Young's modulus": {"bar": "missed, with an error in a change of 31%, against a bar of 22% and 143% for predicting no change", "least_change_taken_as_resolved": "37%"}, "dielectric constant κ": {"bar": "missed, with an error in a change of 23%, against a bar of 15% and 40% for predicting no change", "least_change_taken_as_resolved": "27%"}, "mean bond length": {"bar": "missed, with an error in a change of 2.7% among films, against a bar of 2% and 22% for predicting no change", "least_change_taken_as_resolved": "4%"}, "mean coordination number": {"bar": "missed, with an error in a change of 13% (15% among films), against a bar of 10% and 69% for predicting no change", "least_change_taken_as_resolved": "17%"}}, "failed": {"refractive index": "an error in a change of 76%, against a bar of 3.5% and 18% for predicting no change"}}, "atoms_in_the_cell": {"H": 23, "N": 7, "Si": 85}, "density_g_per_cm3": 2.265, "youngs_modulus_gpa": 100.777, "mean_coordination": 3.935, "mean_bond_length_angstrom": 2.271, "formation_energy_ev_per_atom": 0.14, "pressure_gpa": 2.64, "bulk_modulus_gpa": 73.85, "shear_modulus_gpa": 39.596, "hse06_gap_between_levels_at_gamma_ev": 0.457, "failures": ["It gave no response to a field. Its gap in r²SCAN is under 0.25 eV, which is too narrow for a finite field."], "structure_from_the_learned_potential": {"cubic_cell_side_angstrom": 12.252, "positions_angstrom": {"H": [[0.384, 11.279, 10.159], [2.59, 3.451, 5.134], [8.975, 6.441, 11.42], [1.333, 11.942, 4.942], [5.526, 0.811, 9.37], [11.132, 4.052, 10.322], [4.357, 9.763, 0.688], [5.202, 10.11, 10.76], [6.824, 9.24, 8.405], [8.771, 3.464, 8.444], [11.003, 2.522, 8.418], [10.245, 9.587, 1.341], [1.082, 1.735, 8.465], [1.977, 1.193, 6.614], [7.624, 8.156, 10.347], [12.242, 0.485, 8.039], [5.824, 7.994, 11.773], [9.418, 3.606, 5.94], [2.667, 11.509, 8.88], [5.386, 5.271, 1.229], [2.52, 5.726, 4.21], [10.247, 8.29, 6.442], [7.203, 4.716, 11.487]], "N": [[2.829, 5.438, 6.867], [11.358, 12.222, 8.126], [2.333, 9.361, 10.52], [4.735, 10.668, 10.055], [6.325, 4.068, 3.262], [4.82, 4.998, 5.421], [9.011, 3.241, 3.399]], "Si": [[10.25, 8.153, 1.753], [1.776, 4.674, 11.672], [0.11, 7.671, 2.546], [3.118, 4.818, 5.197], [2.873, 7.23, 6.442], [10.916, 4.93, 1.097], [9.002, 11.744, 1.59], [6.0, 5.478, 4.222], [5.88, 5.201, 10.542], [3.036, 10.912, 10.187], [2.041, 9.966, 3.354], [4.093, 11.21, 0.995], [4.967, 11.579, 6.809], [11.845, 4.638, 4.747], [6.536, 5.516, 8.345], [1.083, 9.096, 11.738], [0.676, 7.802, 6.5], [3.029, 2.915, 10.887], [4.965, 1.487, 6.05], [4.635, 4.872, 7.172], [1.773, 1.096, 5.148], [7.899, 6.885, 7.105], [10.109, 1.334, 8.369], [2.043, 2.822, 8.781], [3.698, 2.875, 2.12], [10.214, 6.755, 12.186], [2.322, 1.863, 0.6], [3.658, 6.884, 1.439], [4.123, 8.352, 7.924], [0.48, 1.622, 2.111], [9.573, 4.337, 4.643], [6.95, 1.617, 11.196], [5.356, 2.923, 9.982], [4.185, 2.707, 7.896], [0.119, 11.078, 0.181], [10.103, 7.403, 7.67], [8.887, 0.642, 10.212], [10.165, 9.566, 4.723], [3.229, 10.049, 6.553], [11.865, 3.743, 11.593], [6.334, 8.578, 7.157], [3.773, 1.387, 4.009], [3.195, 7.914, 10.019], [10.651, 0.806, 4.899], [3.981, 11.41, 3.291], [8.141, 6.184, 4.893], [7.369, 2.762, 3.752], [7.286, 3.331, 8.182], [0.386, 11.51, 2.431], [10.505, 8.876, 9.523], [6.699, 10.423, 5.802], [11.012, 1.994, 0.606], [8.75, 8.072, 3.562], [8.909, 0.956, 6.401], [0.855, 10.035, 7.091], [7.962, 11.06, 9.114], [0.043, 2.357, 4.339], [11.79, 5.801, 6.886], [5.134, 7.478, 3.158], [2.406, 4.909, 1.696], [7.143, 0.626, 2.511], [0.154, 8.842, 4.526], [2.262, 11.976, 12.086], [6.87, 8.975, 2.468], [6.176, 12.179, 0.46], [6.26, 10.919, 3.593], [0.316, 5.4, 2.671], [5.704, 11.625, 8.991], [7.108, 2.341, 6.054], [3.553, 8.534, 4.635], [11.942, 10.691, 8.982], [8.75, 10.915, 6.834], [10.328, 0.001, 11.974], [11.155, 11.326, 6.435], [7.547, 3.377, 0.303], [1.991, 8.506, 1.505], [9.405, 3.306, 1.698], [5.736, 3.881, 1.644], [1.435, 4.987, 8.027], [10.493, 11.379, 3.32], [8.43, 9.375, 10.64], [1.492, 6.297, 9.986], [7.605, 10.183, 0.535], [4.716, 7.01, 11.571], [11.913, 7.539, 10.789]]}}, "structure_relaxed_by_dft": {"cubic_cell_side_angstrom": 12.252, "positions_angstrom": {"H": [[0.425, 11.113, 10.211], [2.595, 3.402, 5.175], [9.018, 6.415, 11.303], [1.32, 11.907, 5.026], [5.569, 0.814, 9.324], [11.16, 4.098, 10.275], [4.431, 9.724, 0.754], [5.192, 10.175, 10.796], [6.832, 9.278, 8.451], [8.877, 3.795, 8.091], [10.948, 2.707, 8.45], [10.229, 9.541, 1.378], [1.001, 1.777, 8.532], [1.978, 1.204, 6.665], [7.609, 8.159, 10.265], [12.238, 0.573, 7.978], [5.896, 7.981, 11.841], [9.417, 3.543, 5.907], [2.693, 11.581, 8.847], [5.365, 5.241, 1.154], [2.469, 5.638, 4.204], [10.194, 8.245, 6.404], [7.162, 4.759, 11.472]], "N": [[2.844, 5.397, 6.908], [11.412, 0.181, 8.435], [2.342, 9.399, 10.491], [4.732, 10.704, 10.061], [6.303, 4.072, 3.261], [4.813, 4.972, 5.436], [8.975, 3.285, 3.356]], "Si": [[10.243, 8.083, 1.715], [1.723, 4.765, 11.715], [0.142, 7.531, 2.399], [3.106, 4.781, 5.221], [2.928, 7.2, 6.495], [10.896, 4.914, 1.015], [9.01, 11.749, 1.551], [6.002, 5.472, 4.248], [5.81, 5.2, 10.573], [3.031, 10.957, 10.162], [2.052, 9.939, 3.309], [4.115, 11.174, 1.014], [4.97, 11.544, 6.791], [11.81, 4.612, 4.75], [6.538, 5.427, 8.389], [1.097, 9.143, 11.724], [0.726, 7.797, 6.442], [2.869, 2.944, 10.961], [4.981, 1.476, 6.085], [4.657, 4.811, 7.19], [1.744, 1.073, 5.201], [7.875, 6.843, 7.174], [10.172, 1.435, 8.421], [2.02, 2.806, 8.796], [3.681, 2.845, 2.139], [10.229, 6.764, 12.102], [2.289, 1.82, 0.653], [3.673, 6.886, 1.464], [4.179, 8.343, 7.951], [0.443, 1.653, 2.15], [9.541, 4.328, 4.645], [6.874, 1.649, 11.122], [5.119, 2.948, 10.166], [4.197, 2.673, 7.97], [0.097, 11.113, 0.162], [10.08, 7.408, 7.655], [8.859, 0.762, 10.214], [10.364, 9.47, 4.485], [3.213, 10.01, 6.574], [11.879, 3.722, 11.533], [6.377, 8.604, 7.192], [3.747, 1.375, 4.05], [3.237, 7.961, 10.038], [10.609, 0.685, 4.938], [4.001, 11.394, 3.311], [8.132, 6.172, 4.947], [7.352, 2.754, 3.749], [7.459, 3.265, 8.191], [0.426, 11.566, 2.404], [10.536, 8.936, 9.473], [6.781, 10.44, 5.833], [11.008, 2.022, 0.602], [8.766, 8.027, 3.569], [8.931, 1.05, 6.464], [0.777, 9.995, 7.152], [7.954, 11.123, 9.204], [12.228, 2.304, 4.399], [11.824, 5.822, 6.885], [5.167, 7.482, 3.179], [2.417, 4.895, 1.733], [7.16, 0.624, 2.503], [0.275, 8.676, 4.361], [2.282, 11.956, 12.093], [6.907, 8.984, 2.452], [6.171, 12.187, 0.437], [6.29, 10.911, 3.617], [0.291, 5.271, 2.637], [5.712, 11.621, 8.981], [7.112, 2.382, 6.053], [3.533, 8.474, 4.649], [11.896, 10.841, 8.974], [8.706, 11.072, 7.008], [10.306, 0.046, 11.945], [10.936, 10.907, 6.202], [7.489, 3.366, 0.284], [2.008, 8.495, 1.461], [9.364, 3.338, 1.662], [5.699, 3.875, 1.654], [1.441, 4.983, 8.068], [10.527, 11.389, 3.228], [8.434, 9.354, 10.615], [1.521, 6.343, 9.996], [7.62, 10.184, 0.501], [4.744, 7.05, 11.621], [11.937, 7.593, 10.748]]}}, "run_times": ["melt and quenches on learned NEPs in LAMMPS, and an anneal on PET-MAD-S 1.6, 6 runs (115 to 116 atoms): 2,722 to 6,057 s each on 4 vCPUs (AMD EPYC, Intel Xeon).", "r²SCAN+rVV10 relaxation in VASP, 6 runs (115 to 116 atoms): 495 to 3,394 s each on 16 vCPUs (AMD EPYC, Intel Xeon).", "r²SCAN response to a field in VASP, with no result, 2 runs: 101 to 151 s each on 16 vCPUs (AMD EPYC).", "r²SCAN+rVV10 elastic constants in VASP, 6 runs (115 to 116 atoms): 875 to 2,299 s each on 16 vCPUs (AMD EPYC, Intel Xeon).", "HSE06 levels in VASP, 4 runs (115 to 116 atoms): 118 to 176 s each on 16 vCPUs (AMD EPYC).", "r²SCAN optical spectrum in VASP, 4 runs (115 to 116 atoms): 476 to 959 s each on 16 vCPUs (AMD EPYC).", "r²SCAN response to a field in VASP, 2 runs (115 to 116 atoms): 1,580 to 2,349 s each on 16 vCPUs (Intel Xeon).", "r²SCAN+rVV10 force constants in VASP, 2 runs (115 to 116 atoms): 585 to 823 s each on 16 vCPUs (Intel Xeon)."]}